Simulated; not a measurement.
{"formula": "Ba2AgZn4Ge3", "space_group": "P-4m2", "property": "plasma frequency and Fermi velocity", "method": {"name": "r²SCAN", "program": "The DFT code and BoltzTraP2 26.3.1", "known_error": "In our tests on 28 metals, its plasma frequencies missed the measured ones by 13% in the median and were mostly too high, most of all in the magnets Fe and FeSn, at 1.7 and 2.6 times the measured."}, "notes": ["BoltzTraP2 interpolated the bands from 3969 irreducible k-points. The sums over the Fermi surface are at 300 K, without spin–orbit coupling. The plasma frequency is Drude's, unscreened. All electrons are taken to have one mean free path λ, which isn't calculated. Correlations that make electrons heavier are left out."], "structure": {"cell": {"a": 4.541, "c": 10.572}, "sites": [["Ba", "2g", 0, 0.5, 0.2554], ["Ag", "1a", 0, 0, 0], ["Zn", "1c", 0.5, 0.5, 0.5], ["Zn", "1d", 0, 0, 0.5], ["Zn", "2g", 0, 0.5, 0.8734], ["Ge", "1b", 0.5, 0.5, 0], ["Ge", "2g", 0, 0.5, 0.6296]], "relaxed_in": "r²SCAN", "starting_structure": "a calculated one from the Alexandria database"}, "values": {"plasma_frequency_eV": 3.16, "rms_fermi_velocity_1e5_m_per_s": 4.72, "resistivity_times_mean_free_path_1e-16_ohm_m2": 31.2, "lowest_plasma_frequency_eV": 2.58, "highest_plasma_frequency_eV": 3.41, "resistivity_times_mean_free_path_along_best_axis_1e-16_ohm_m2": 27.8, "resistivity_times_mean_free_path_along_worst_axis_1e-16_ohm_m2": 41.4}, "ground_state": {"method": "r²SCAN", "program": "dft", "energy_above_hull_meV_per_atom": 28, "magnetic_order": "none"}, "notes_on_the_results": {"notes": ["The plasma frequency is 3.41 eV in the ab plane and 2.58 along c, with a root mean square of 3.16. On their own k-mesh, these sums have 0.37 states per eV and atom at the Fermi level.", "The resistivity times λ is 27.8 × 10⁻¹⁶ Ω m² in the ab plane and 41.4 along c, with a harmonic mean of 31.2."]}, "run_times": {"this_property": ["r²SCAN single point with band energies (10 atoms, 196 k-points, bands at 42 k-points): 20 s on 4 vCPUs (AMD EPYC).", "r²SCAN single point with band energies, 11 runs (10 atoms, 196 k-points): from 14 s (bands at 105 k-points) to 72 s (bands at 1,984 k-points) on 16 vCPUs (AMD EPYC), summing to 6.9 min.", "BoltzTraP2, band interpolation and Boltzmann transport, 5 runs (10 atoms): from 5 s (5 bands, 42 irreducible k-points) to 23 s (6 bands, 1,507 irreducible k-points) on 4 vCPUs (AMD EPYC), summing to 45 s.", "BoltzTraP2, band interpolation and Boltzmann transport (10 atoms, 6 bands, 3,969 irreducible k-points): 74 s on 32 vCPUs (AMD EPYC).", "Together these used 2.6 vCPU-hours."]}}